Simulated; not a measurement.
{"material": "amorphous B₂Sr₂O₅ on 4H-SiC", "family": "amorphous insulators on GaN and silicon carbide", "design": {"channel": "4H-SiC", "host": "Sr", "guest": "B", "share": 0.5, "nitrogen": 0}, "what": "band alignment of amorphous B₂Sr₂O₅ on 4H-SiC(0001)", "method": "The line-up is the mean of 10 stacks in r²SCAN, and the insulator's edges are the median of 6 vibrating cells in dielectric-dependent PBE0. All were quenched with the learned potential PET-MAD. The channel's edges are HSE06's, with spin–orbit coupling. The code is our DFT code, but for the channel's lattice and spin–orbit shift and the permittivity, which are VASP's. The interfaces are abrupt, with no interlayer. A stack has a gap if r²SCAN gives it over 0.3 eV at its one k-point. The others are averaged in, and the barriers are unsound if they are the majority. The optical permittivity is from r²SCAN in VASP.", "check_against_measurements": {"summary": "Barriers for holes were compared with 18 photoemission values from three groups, mostly of simple oxides on GaN. A change of insulator within one group's values was 0.63 eV off, against 1.03 eV for predicting no change, but among the metal oxides alone it was hardly better than predicting no change. Barriers for electrons failed the same check (1.6 eV off, no better than no change), and oxynitrides, the interface's own dipole and the other properties are unchecked.", "properties": {"barrier for holes": {"bar": "missed, with an error in a change of 0.63 eV, where 0.5 was allowed and predicting no change gives 1.03", "least_change_taken_as_resolved": "0.65 eV"}}, "failed": {"barrier for electrons": "an error in a change of 1.63 eV, against a bar of 0.50 and 1.60 for predicting no change"}}, "known_limit": "Against 12 measured cases on GaN and SiC, ten of this method's conduction edges were within about 0.8 eV, as often high as low. MgO's was about 3 eV too low, and that of an oxide of Al and Ti 1.5 eV too high. So a change in the barrier for electrons between insulators was no better than predicting none.", "caveats": ["By our own rule, a cell is partly crystallised if its cations' strongest Bragg peak is over half a perfect crystal's. Glassy ones have 0.15 to 0.4 of it, and some lie between.", "The hybrid's gaps of these glasses can miss those of real films by about 2 eV either way. Silica's is 9.9 eV against a measured 8.9 (Afanas'ev and Stesmans, 2000), and MgO's barriers on GaN are 2.3 eV for holes and 0.1 for electrons, against a measured 1.2 and 2.8 (Supardan and colleagues, 2019)."], "percent_of_stacks_with_a_gap": 100.0, "channel_gap_ev": 3.137, "values": {"electron_barrier_ev": 0.735, "hole_barrier_ev": 2.858, "insulator_gap_ev": 6.73, "density_g_cm3": 3.361, "optical_permittivity": 2.553}, "standard_errors_of_sampling": {"electron_barrier_ev": 0.321, "hole_barrier_ev": 0.324, "insulator_gap_ev": 0.063, "density_g_cm3": 0.054, "optical_permittivity": 0.02}, "partly_crystallised_but_counted_with_the_rest": {"stacks": "0 of 10", "cells_of_the_glass": "0 of 6"}, "definitions": "The barrier for holes is the channel's valence edge less the insulator's, and that for electrons is the insulator's conduction edge less the channel's. By our own rule, the glass's valence edge passes over one filled level for every 20 anions, which in oxides usually puts it 0.2 to 0.7 eV under the highest, and with nitrogen can put it further. Its conduction edge passes over up to as many empty levels that are spread over fewer than ten atoms.", "run_times": ["r²SCAN and HSE06 on the channel's crystal in our DFT code (8 atoms): 8 s on 16 vCPUs (Intel Xeon).", "melt, quench and vibrations of the glass with PET-MAD, 6 runs (117 atoms): 2,378 to 2,568 s each on 4 vCPUs (AMD EPYC).", "r²SCAN relaxation of the glass in our DFT code, 6 runs (117 atoms): 240 to 799 s each on 16 vCPUs (AMD EPYC, Intel Xeon).", "levels of the glass in our DFT code, once with HSE06 and twice with dielectric-dependent PBE0, 6 runs (117 atoms): 255 to 711 s each on 16 vCPUs (AMD EPYC, Intel Xeon).", "melt and quench of the insulator on the channel with PET-MAD, 10 runs (288 atoms): 840 to 2,467 s each on 16 vCPUs (AMD EPYC, Intel Xeon).", "r²SCAN relaxation of the stack in our DFT code, 10 runs (384 atoms): 297 to 663 s each on 16 vCPUs (AMD EPYC, Intel Xeon)."]}